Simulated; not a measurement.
{"formula": "CeB2O4Cl", "space_group": "P-1", "property": "orbital make-up of the electronic states", "method": {"name": "r²SCAN+U (U = 1 eV on Ce), with Löwdin's projections of the states", "program": "dft", "known_error": "We haven't tested it with a U on an f shell, and without a U another choice of orbitals often changes a share by 10 to 60% of itself, and typically moves a centre by 0.1 eV, or by 0.3 for an early metal's d and 0.7 for a metal's p."}, "notes": ["The DFT code projects the states on free atoms' orbitals, made orthogonal by Löwdin's method, and our own script averages over energy, so counts and shares are approximate.", "A shell's centre is the mean energy of the middle 80% of its filled states, over all its element's atoms, and its marks are the means around their 10% and 90% points. Its count includes its share of the bonds, so a formally empty shell has one too.", "Energies are from the valence-band top, and states are counted down to −12 eV. A shell may have gaps between its marks, so its centre is a mean and needn't be a level. Weight in a distant band can pull a mark far out, and the centre too.", "The U lowers the filled states of the shell that it acts on and raises the empty ones, so these figures depend on its size.", "The shares of the highest filled and the lowest empty state are means over any states that are degenerate with them. Those within 0.3 eV can differ, since a flatter band nearby can outweigh that state.", "Most metals' empty p shells aren't projected on, so their neighbours' counts and shares take in part of that weight.", "The d shell of Ce is wide enough to take in part of the neighbours' states, so its weight in the filled states can be too high.", "These states are calculated without spin–orbit coupling, which would split Ce 4f.", "The remaining notes are on the crystal's structure and ground state.", "In our tests on UO₂, CeO₂ and CeF₃, the gap in r²SCAN+U was about 1 to 3 eV too narrow (against the measured gaps in Chen and Kaltsoyannis, J. Phys. Chem. C 126, 11426, 2022; Lukens et al., Chemical Science, 2023; and Itoh et al., Journal of Luminescence, 2009).", "r²SCAN+U can choose the wrong magnetic order, or give one to a crystal that really has none."], "caution": "Some of these results are doubtful; see the notes after them.", "values": {"filled_shells": {"Ce 5d": {"electrons_per_atom": 1.1, "centre_eV": -4.63, "lower_mark_eV": -7.3, "upper_mark_eV": -3.0}, "Ce 4f": {"electrons_per_atom": 1.2, "centre_eV": -0.25, "lower_mark_eV": -2.9, "upper_mark_eV": 0.0}, "B 2p": {"electrons_per_atom": 1.1, "centre_eV": -7.32, "lower_mark_eV": -10.2, "upper_mark_eV": -4.6}, "O 2p": {"electrons_per_atom": 4.8, "centre_eV": -5.31, "lower_mark_eV": -9.6, "upper_mark_eV": -3.0}, "Cl 3p": {"electrons_per_atom": 5.5, "centre_eV": -2.98, "lower_mark_eV": -4.1, "upper_mark_eV": -2.2}}, "shares_within_0.3_eV_of_the_valence_band_top_percent": {"Ce 4f": 98, "Cl 3p": 1, "O 2p": 1}, "shares_within_0.3_eV_of_the_conduction_band_bottom_percent": {"Ce 4f": 97, "Ce 5d": 1, "O 2p": 1}, "shares_of_the_highest_filled_state_percent": {"Ce 4f": 96, "Cl 3p": 2, "O 2p": 1}, "shares_of_the_lowest_empty_state_percent": {"Ce 4f": 99, "Ce 5d": 1}, "other_spins_edge_below_the_valence_band_top_eV": 1.93, "other_spins_edge_above_the_conduction_band_bottom_eV": 0.85, "top_and_bottom_have_opposite_spins": false}, "structure": {"cell": {"a": 4.221, "b": 6.601, "c": 8.135, "alpha": 82.23, "beta": 89.12, "gamma": 72.21}, "sites": [["Ce", "2i", 0.2067, 0.0366, 0.2205], ["B", "2i", 0.1691, 0.348, 0.8529], ["B", "2i", 0.4336, 0.4396, 0.1932], ["O", "2i", 0.0956, 0.466, 0.1766], ["O", "2i", 0.1621, 0.1528, 0.9211], ["O", "2i", 0.3689, 0.7615, 0.792], ["O", "2i", 0.4815, 0.3722, 0.8185], ["Cl", "2i", 0.1471, 0.2013, 0.5436]], "relaxed_in": "r²SCAN+U (U = 1 eV on Ce)", "starting_structure": "a measured one from the Crystallography Open Database"}, "ground_state": {"method": "r²SCAN+U", "program": "dft", "energy_above_hull_meV_per_atom": 0, "magnetic_order": "ferromagnetic", "kind_of_order_is_decided_in_this_method": false}, "notes_on_the_results": {"notes": ["What a shell has below the lowest energy that is counted, as in the 2s bands of N, O and F, is left out, so its count can be short. That limit may run through a band here, so the marks and centres of B 2p may depend on it.", "The remaining notes are on the crystal's structure and ground state.", "The magnetic order is undecided, since the lowest states are too close to rank with confidence.", "The gap depends on the order: in r²SCAN+U and on the same k-points, another state, with opposed spins and no net moment, has a gap that is 0.06 eV wider.", "The electrons with a U may settle in several states, and this is the lowest that a search found in this cell."]}, "run_times": {"this_property": ["r²SCAN+U single point with density of states (16 atoms, 72 k-points, 882-point k-mesh for the density of states, spin-polarised): 80 s on 16 vCPUs (AMD EPYC)."]}}